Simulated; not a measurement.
{"formula": "Na2Cr2TaSe6", "space_group": "C2/m", "property": "Bader charges", "method": {"name": "r²SCAN, with Bader's analysis of the density", "program": "our DFT code", "known_error": "In our tests on over 100 crystals, our DFT code's and VASP's mean charges of an element differed by 0.01 e in the median, and by about 0.3 e at most, in perchlorates, where our DFT code's match a calculation with all the electrons."}, "notes": ["A Bader charge is not an oxidation state: in a salt it's usually smaller, and in an alloy it also counts how the atoms share the space.", "Our own script averages the atoms' charges, and gives any maximum of the density on a bond between two like atoms of a non-metal or metalloid to those atoms.", "The values leave out spin–orbit coupling.", "The remaining notes are on the crystal's structure and ground state.", "r²SCAN can choose the wrong magnetic order, or give one to a crystal that really has none."], "caution": "The crystal's structure or ground state is in some doubt; see the notes after the results.", "structure": {"cell": {"a": 6.37, "b": 11.344, "c": 7.304, "beta": 107.03}, "sites": [["Na", "4g", 0, 0.1665, 0], ["Cr", "4h", 0, 0.3338, 0.5], ["Ta", "2c", 0, 0, 0.5], ["Se", "4i", 0.267, 0, 0.2915], ["Se", "8j", 0.2326, 0.1711, 0.7028]], "relaxed_in": "r²SCAN", "starting_structure": "a calculated one from the Alexandria database"}, "values": {"mean_charges_e": {"Na": 0.86, "Cr": 1.26, "Ta": 1.87, "Se": -1.02}, "mean_basin_volumes_Å3": {"Na": 9.7, "Cr": 10.9, "Ta": 14.1, "Se": 32.6}}, "ground_state": {"method": "r²SCAN", "program": "our DFT code", "energy_above_hull_meV_per_atom": 59, "magnetic_order": "ferromagnetic", "kind_of_order_is_decided_in_this_method": false}, "notes_on_the_results": {"notes": ["The remaining notes are on the crystal's structure and ground state.", "The magnetic order is undecided, since the lowest states are too close to rank with confidence.", "Calculated moments can open a gap as narrow as this crystal's in one that is really a metal, as r²SCAN's do in TaSe₂, though a real gap may also be wider."]}, "run_times": {"this_property": ["Our DFT code, r²SCAN single point with Bader charges (11 atoms, 160 k-points, spin-polarised): 29 s on 16 vCPUs (Intel Xeon)."]}}